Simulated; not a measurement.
{"formula": "BaPdAs", "space_group": "I4_1md", "property": "relaxed structure and formation energy", "method": {"name": "r²SCAN+rVV10", "program": "dft"}, "notes": ["A learned potential took the relaxation's first steps, and DFT finished it. No distortion of lower symmetry was looked for, except any that an order of spins or orbitals brings, so the crystal may be unstable against one.", "The hull is built from a list of measured and predicted phases of these elements, in the same method. Most of those were relaxed by a learned potential and then loosely by DFT, which in a few left the potential's cell as it was.", "In our tests the cohesive energies of 22 transition metals missed by 0.4 eV per atom on average, and a compound carries its elements' errors in proportion.", "The states at the Fermi level are averaged over about 0.1 eV.", "The formation energy is relative to bcc Ba, fcc Pd (ferromagnetic in r²SCAN+rVV10, unlike the real metal; the moments lower that metal by about 10 meV per Pd atom) and grey As."], "caution": "Some of these results are doubtful; see the notes after them.", "structure": {"cell": {"a": 4.483, "c": 15.158}, "sites": [["Ba", "4a", 0, 0, 0], ["Pd", "4a", 0, 0, 0.4146], ["As", "4a", 0, 0, 0.5816]], "relaxed_in": "r²SCAN+rVV10", "before_relaxation": {"source": "a calculated one from the Alexandria database", "space_group": "I4_1md", "cell": {"a": 4.543, "c": 15.357}, "sites": [["Ba", "4a", 0, 0, 0], ["Pd", "4a", 0, 0, 0.4151], ["As", "4a", 0, 0, 0.5817]]}}, "values": {"formation_energy_eV_per_atom": -1.057, "energy_above_hull_meV_per_atom": 14, "cohesive_energy_eV_per_atom": 4.3, "band_gap_eV": 0.0, "states_at_fermi_level_per_eV_per_atom": 0.54, "unenhanced_sommerfeld_coefficient_mJ_per_K2_per_mol_of_atoms": 1.27, "density_g_per_cm3": 6.95, "volume_Å3_per_atom": 25.38, "magnetic_order": "none", "dimensions_of_bonding": 3, "is_polar": true, "nearest_neighbours_Å": {"Pd–As": 2.53, "Ba–Pd": 3.35}, "neighbours": {"Ba": "6 Pd (2 at 3.35 and 4 at 3.42 Å) and 6 As at 3.40 Å [BaAs₆ trigonal prism]", "Pd": "3 As (1 at 2.53 and 2 at 2.57 Å) and 6 Ba (2 at 3.35 and 4 at 3.42 Å) [PdAs₃ trigonal plane]", "As": "3 Pd (1 at 2.53 and 2 at 2.57 Å) and 6 Ba at 3.40 Å"}, "lowest_mixture_of_other_formulas": [{"formula": "Ba4Pd5As5", "space_group": "Cmcm", "share_of_atoms": 0.424, "formation_energy_eV_per_atom": -1.003, "structure_is_by_analogy": true}, {"formula": "BaPd3As", "space_group": "I4_1md", "share_of_atoms": 0.303, "formation_energy_eV_per_atom": -0.761, "structure_is_by_analogy": true}, {"formula": "Ba5As4", "space_group": "Cmce", "share_of_atoms": 0.273, "formation_energy_eV_per_atom": -1.375, "structure_is_by_analogy": true}], "energy_above_that_mixture_meV_per_atom": -25}, "notes_on_the_results": {"notes": ["Through its 6 As, Ba shares faces with 2 Ba, edges with 6 Ba and 6 Pd, and corners with 12 Ba (Ba–As–Ba 135 to 137°) and 6 Pd. Through its 3 As, Pd shares edges with 6 Ba, and corners with 6 Ba and 6 Pd (Pd–As–Pd 119 to 121°).", "The crystal lies 14 meV per atom above another structure of this formula, one built by analogy with a form of SrPdAs, in space group P6_3/mmc. That structure has a formation energy of −1.070 eV per atom and 25.7 Å³ per atom, and is listed with 6 atoms in its primitive cell. On its own mesh of k-points, that structure's gap is zero in r²SCAN+rVV10.", "Another structure of this formula, one from the Materials Project in space group P-6m2, lies 12 meV per atom below the crystal.", "No lower state came from starting with parallel or opposed spins."], "on_the_method": {"known_error": "On compounds with a large volume per atom in our tests, it missed measured formation enthalpies by 0.06 eV per atom and volumes by 1.7% on average. Its competing phases and elements may have used any of our builds. Put on one zero, their energies agreed within 0.13 meV per atom in nine of ten, but about one magnetic run in fifty ended in another state."}}, "run_times": {"relaxation_and_ground_state": ["The learned potential PET-MAD, first guess at the structure, which DFT may not use (6 atoms): 13 s on 4 vCPUs (AMD EPYC).", "r²SCAN+rVV10 single point, 8 runs (6 atoms): from 13 s (243 k-points, light settings) to 32 s (243 k-points, spin-polarised, light settings) on 4 vCPUs (Intel Xeon), summing to 3.0 min.", "r²SCAN+rVV10 single point, 2 runs (spin-polarised, light settings): 18 s (12 atoms, 128 k-points) and 40 s (24 atoms, 64 k-points) on 16 vCPUs (Intel Xeon).", "r²SCAN+rVV10 relaxation (6 atoms, 243 k-points, 5 steps): 27 s on 4 vCPUs (Intel Xeon).", "r²SCAN+rVV10 single point with band energies (6 atoms, 288 k-points, bands at 172 k-points): 13 s on 16 vCPUs (Intel Xeon).", "Together these used 34 vCPU-minutes."]}}